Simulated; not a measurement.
{"material": "amorphous Hf₅₃La₃₈Zr₉ oxide", "nominal_atomic_percent": {"Hf": 18.86, "La": 13.52, "O": 64.41, "Zr": 3.2}, "how_its_cells_were_made": "The learned potential PET-MAD-S 1.6 cooled 6 melts of about 101 atoms (starting temperature 4400 to 4500 K) at 97 to 99 K/ps, with its pressure corrected to DFT's, to 45% of their starting temperature, and then to 300 K in a few ps. VASP, in r²SCAN+rVV10 without spin, then relaxed each glass's atoms and volume at 0 K. Springs kept the hot anions from pairing. So fast a quench leaves more disorder than a real glass has, and the composition may really crystallise or unmix.", "cell": "Number 3 of 6. One cell's values scatter about the glass's.", "atoms_in_the_cell": {"Hf": 19, "La": 14, "O": 65, "Zr": 3}, "structure": {"method": "A learned potential's quench, last relaxed in r²SCAN+rVV10 by our DFT code.", "cubic_cell_side_angstrom": 11.257, "positions_angstrom": {"Hf": [[8.34, 9.71, 0.54], [1.4, 9.94, 5.48], [3.86, 8.28, 4.04], [8.16, 10.06, 7.26], [10.29, 7.96, 6.05], [11.21, 8.11, 11.26], [6.65, 3.92, 7.67], [4.08, 4.51, 9.6], [3.34, 5.23, 5.81], [5.78, 7.43, 0.94], [4.49, 2.46, 5.66], [10.58, 4.57, 0.78], [3.37, 0.47, 2.88], [10.74, 4.67, 5.91], [7.09, 4.48, 0.27], [11.08, 10.46, 8.78], [9.0, 2.02, 1.93], [1.02, 2.53, 4.05], [6.02, 9.42, 9.6]], "La": [[8.77, 6.81, 8.98], [5.55, 1.53, 11.11], [9.62, 2.46, 9.59], [0.99, 6.64, 2.99], [4.97, 10.66, 6.68], [6.56, 10.86, 3.38], [7.03, 4.09, 3.83], [8.66, 7.2, 2.97], [8.9, 1.76, 5.77], [11.18, 10.58, 2.67], [2.72, 7.94, 7.95], [1.6, 1.94, 7.5], [1.71, 2.19, 0.04], [3.79, 4.55, 2.11]], "O": [[8.86, 4.9, 10.53], [7.78, 1.82, 3.56], [9.81, 8.92, 7.9], [1.23, 4.66, 1.5], [10.69, 9.75, 4.86], [4.63, 8.84, 11.17], [4.48, 6.81, 6.41], [7.27, 6.12, 1.49], [7.41, 11.05, 5.7], [11.23, 2.4, 5.78], [6.09, 3.7, 9.65], [9.96, 8.87, 1.64], [4.64, 0.81, 4.58], [5.34, 5.76, 11.04], [10.65, 1.6, 3.23], [4.54, 7.07, 2.4], [1.7, 5.57, 6.91], [0.64, 4.48, 4.22], [8.76, 11.24, 1.77], [3.77, 3.39, 11.25], [3.27, 9.29, 5.87], [4.62, 4.18, 4.42], [9.02, 4.06, 5.29], [9.96, 9.63, 10.47], [6.45, 2.85, 5.95], [0.91, 8.29, 6.59], [7.12, 8.83, 1.98], [1.75, 0.43, 4.35], [5.08, 0.89, 1.95], [9.51, 0.25, 7.85], [4.54, 4.2, 7.43], [0.33, 0.99, 9.56], [0.18, 3.98, 10.33], [7.07, 6.31, 4.5], [6.81, 10.74, 10.99], [10.13, 6.24, 7.14], [4.28, 9.46, 8.61], [2.57, 2.4, 2.62], [10.5, 6.54, 1.23], [3.96, 1.38, 7.23], [6.91, 8.45, 7.94], [4.16, 9.86, 2.85], [8.96, 4.12, 2.05], [1.56, 8.38, 1.04], [7.34, 8.15, 10.63], [10.43, 6.66, 4.5], [2.57, 3.13, 5.57], [5.66, 8.85, 4.9], [2.92, 6.34, 4.22], [10.6, 2.39, 0.73], [5.95, 3.68, 1.71], [3.44, 0.37, 10.62], [11.06, 3.82, 7.81], [2.85, 6.08, 9.44], [8.32, 8.43, 5.77], [11.2, 6.75, 9.76], [8.27, 2.85, 7.86], [7.85, 2.41, 0.19], [7.18, 5.78, 7.47], [1.81, 8.82, 3.77], [1.34, 9.35, 9.86], [6.69, 10.91, 8.4], [1.14, 10.86, 7.3], [1.94, 11.14, 1.45], [2.37, 3.51, 9.09]], "Zr": [[6.51, 7.32, 6.08], [0.96, 5.14, 8.87], [2.83, 9.86, 11.24]]}}, "density": {"method": "The volume that VASP's r²SCAN+rVV10 gave after the learned potential's quench.", "known_error": "It was 4% from the measured density (root mean square) in 45 oxide glasses and dense films.", "g_per_cm3": 7.74}, "thermal_conductivity": {"method": "Calculated by the harmonic theory of Allen and Feldman, in r²SCAN+rVV10 without spin, by our plane-wave PAW DFT code. That relaxed the cell's atoms again at its volume, to 0.003 eV/Å, and found its force constants by perturbation theory, at 500 eV and Γ. They were interpolated to 4×4×4 wavevectors, with the long-ranged forces of the Born charges. A mode's diffusivity sums its couplings to the others by the heat flux, and we gave that sum's delta function a Gaussian's standard deviation of 0.97 meV, which is four spacings of the lower half of the modes. The modes have Bose–Einstein statistics, and the structure is frozen at every temperature. Anharmonicity, the long free paths of sound waves, any electrons' heat and a film's interfaces are left out.", "known_error": "It usually reads low, and it failed its check on films. For about 55 bulk oxide glasses at room temperature, it gave a median 0.8 of the measured value, and 0.65 to 1.1 for eight in ten. About a quarter of those were measured as diffusivities, which we multiplied by our own heat capacities. For 19 oxide and nitride films the median was 0.8 too, but that range was 0.5 to 1.6, and it predicted the changes between one laboratory's films no better than assuming none. In–Zn and In–Ga–Zn oxides read 0.45 to 0.75, and no oxide of Hf or Zr could be checked. Other temperatures are nearly unchecked, and the cold values can be much lower still, as Si₃N₄'s was at 100 K.", "at_300_k_w_per_m_k": 0.777, "along_x_y_and_z_at_300_k_w_per_m_k": [0.849, 0.712, 0.771], "by_temperature_w_per_m_k": {"100 K": 0.418, "150 K": 0.56, "200 K": 0.66, "250 K": 0.73, "300 K": 0.777, "400 K": 0.835, "500 K": 0.867, "600 K": 0.885}}, "dielectric_response": {"method": "Perturbation theory in r²SCAN+rVV10 by our DFT code, on a shifted 2×2×2 mesh, with the ions' part from the harmonic modes at Γ. One soft mode can dominate that part in a cell.", "known_error": "These weren't themselves checked against measurements. In 356 oxide cells both constants were a median 2% above those of a method in VASP, whose static constant erred by about 25% against measured oxides. That one was 1.6 to 1.8 times too high for five of nine films with much La or Zr, and only 0.4 to 0.6 of the four highest measured constants, those of Nb₂O₅, SrTa₂O₆, LaLuO₃ and a bismuth borate.", "electronic_dielectric_constant": 4.27, "static_dielectric_constant": 21.2, "mean_born_charges_e": {"Hf": 4.83, "La": 4.25, "O": -2.56, "Zr": 5.11}}, "run_times": ["r²SCAN+rVV10 relaxation, perturbation theory with a field and Allen–Feldman sums in our DFT code (101 atoms): 890 s on 16 vCPUs (AMD EPYC)."]}